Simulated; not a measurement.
{"formula": "NdAu2Al2", "space_group": "P4/nmm", "property": "electric field gradients and quadrupole couplings", "method": {"name": "r²SCAN", "program": "our DFT code", "known_error": "These runs use's own PAW data, which differ from the ground state's."}, "notes": ["The gradients are for atoms at rest. Vzz is the tensor's principal value of largest size. A coupling is the size of eQVzz/h, for the isotope's tabulated quadrupole moment Q (Stone, IAEA, INDC(NDS)-0833, 2021). A site's number counts its element's sites in the structure's order.", "Spin–orbit coupling is left out, which can move the gradients at and beside Au. In our tests it moved some heavy elements' by next to nothing, and Bi's in Bi₂Se₃ by over half.", "In our tests on five metals of lanthanides with 4f in the core, each relaxed in both codes, our DFT code's and VASP's gradients at atoms other than the lanthanide and Pt differed by up to a quarter, and small ones and their asymmetries by more.", "Any hyperfine field from the 4f moments of Nd is left out.", "The remaining notes are on the crystal's structure and ground state.", "Nd is calculated as trivalent, with its 4f electrons held in the core, so their moment and levels are left out. Its PAW file is pslibrary's, regenerated with an added f projector that was set by agreement with VASP.", "The ground state's values with spin–orbit coupling are our DFT code's without it, plus the changes that VASP finds in r²SCAN, since our DFT code can't add it with our PAW files that hold 4f electrons in the core."], "caution": "Some of these results are doubtful; see the notes after them.", "values": {"sites": {"Nd": {"Vzz_1e21_V_per_m2": null}, "Au1": {"Vzz_1e21_V_per_m2": -12.2, "asymmetry": 0.0, "Vzz_axis": "along c", "isotope": "197Au", "quadrupole_coupling_size_MHz": 162, "highest_NQR_line_MHz": 80.9}, "Au2": {"Vzz_1e21_V_per_m2": 7.23, "asymmetry": 0.0, "Vzz_axis": "along c (towards a neighbouring Al)", "isotope": "197Au", "quadrupole_coupling_size_MHz": 95.6, "highest_NQR_line_MHz": 47.8}, "Al1": {"Vzz_1e21_V_per_m2": -0.57, "asymmetry": 0.0, "isotope": "27Al", "quadrupole_coupling_size_MHz": 2.03, "highest_NQR_line_MHz": 0.609}, "Al2": {"Vzz_1e21_V_per_m2": -0.03}}}, "structure": {"origin_choice": 2, "cell": {"a": 4.394, "c": 10.445}, "sites": [["Nd", "2c", 0.25, 0.25, 0.2493], ["Au", "2a", 0.75, 0.25, 0], ["Au", "2c", 0.25, 0.25, 0.6303], ["Al", "2b", 0.75, 0.25, 0.5], ["Al", "2c", 0.25, 0.25, 0.8695]], "relaxed_in": "r²SCAN", "starting_structure": "a calculated one from the Materials Project"}, "ground_state": {"method": "r²SCAN", "program": "our DFT code", "energy_above_hull_meV_per_atom": 0, "magnetic_order_without_4f_moments": "none"}, "notes_on_the_results": {"notes": ["In 10²¹ V/m², Vzz comes out as +5.78 (asymmetry 0.00) at Nd. That isn't given as a value, since the 4f electrons are frozen as a round shell, which leaves out their own gradient.", "By Löwdin's projections in our DFT code, Au1's d orbitals hold 9.59 electrons, and dxy + dx²−y² − (dxz + dyz)/2 − dz² is +0.02, with z along the axis of Vzz; Au2's d orbitals hold 9.53 electrons, and dxy + dx²−y² − (dxz + dyz)/2 − dz² is 0.00, with z along the axis of Vzz. These counts move charge from anions to cations, so they compare only between sites with like neighbours, and to about 0.03 electron. A positive imbalance makes Vzz more positive, but uneven p orbitals, which aren't counted, often outweigh it.", "The gradient at Au1 and Au2 is less sure than the known error says. Those of linear gold(I) were 11 to 38% too small, and those of square-planar gold(III) up to 1.9 mm/s off, most of all where the measured one is near zero.", "At Al1 and Al2, a coarser mesh of k-points may change the gradient by up to a quarter, or by 0.04 × 10²¹ V/m² where it is small.", "At Al2 the asymmetry comes out as 0.00, and 27Al's coupling and highest NQR line as 0.107 and 0.032 MHz. Only Vzz is given as a value, and it shows only that the gradient is near zero, since in a metal so small a one may be mostly the k-mesh's noise."]}, "run_times": {"this_property": ["Our DFT code, r²SCAN single point with electric field gradients (10 atoms, 1,960 k-points): 55 s on 4 vCPUs (Intel Xeon).", "Our DFT code, r²SCAN single point with electric field gradients on a coarser k-mesh as a check (10 atoms, 968 k-points): 44 s on 4 vCPUs (Intel Xeon).", "Our DFT code, r²SCAN single point (10 atoms, 432 k-points): 31 s on 4 vCPUs (Intel Xeon).", "Together these used 8.7 vCPU-minutes."]}}